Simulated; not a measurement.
{"material": "amorphous Ag₁₈Te₈₂", "nominal_atomic_percent": {"Ag": 18.0, "Te": 82.0}, "how_its_cells_were_made": "The learned potential PET-MAD-S 1.6 cooled 6 melts of about 100 atoms (starting temperature 800 to 900 K) at 6.6 to 7.4 K/ps, under 1 GPa and with its pressure corrected to DFT's, to 45% of their starting temperature, and then to 300 K in a few ps. VASP, in r²SCAN+rVV10 without spin, then relaxed each glass's atoms and volume at 0 K. The melts were cooled under a load, which was chosen to bring six trial glasses near their measured densities. So fast a quench leaves more disorder than a real glass has, and the composition may really crystallise or unmix.", "cell": "Number 2 of 6. One cell's values scatter about the glass's.", "atoms_in_the_cell": {"Ag": 18, "Te": 82}, "structure": {"method": "A learned potential's quench, last relaxed in r²SCAN+rVV10 by our DFT code.", "cubic_cell_side_angstrom": 14.754, "positions_angstrom": {"Ag": [[11.53, 1.8, 8.89], [1.46, 2.39, 7.46], [8.32, 3.06, 0.98], [4.62, 8.69, 1.86], [2.26, 9.73, 0.51], [4.79, 7.2, 4.41], [7.01, 3.14, 4.49], [5.88, 9.08, 9.28], [12.23, 7.85, 12.38], [2.69, 6.23, 9.22], [12.08, 6.53, 9.08], [13.17, 5.65, 6.17], [5.82, 11.25, 2.71], [1.16, 2.29, 3.76], [3.7, 2.18, 1.73], [7.17, 8.24, 5.56], [9.5, 14.22, 1.47], [10.49, 8.56, 3.62]], "Te": [[8.57, 6.54, 11.91], [1.17, 7.09, 3.41], [5.87, 4.15, 0.44], [6.32, 10.5, 6.98], [10.49, 5.6, 3.45], [4.17, 9.91, 4.56], [14.61, 10.8, 9.58], [9.73, 2.67, 4.57], [6.25, 1.31, 2.43], [10.95, 10.05, 11.16], [9.13, 3.43, 8.57], [1.24, 3.28, 1.04], [9.84, 8.57, 6.36], [1.53, 7.76, 6.96], [12.95, 10.57, 0.53], [2.41, 14.61, 12.11], [4.71, 11.06, 0.17], [1.62, 7.21, 14.2], [3.6, 8.53, 10.65], [2.74, 14.62, 3.71], [0.87, 0.23, 9.1], [12.29, 9.39, 8.54], [3.52, 13.45, 7.75], [7.31, 6.07, 3.75], [11.01, 7.83, 0.19], [14.74, 6.18, 9.98], [10.46, 5.89, 6.85], [1.67, 9.88, 3.25], [11.06, 5.38, 11.49], [5.52, 14.47, 9.85], [5.31, 2.59, 12.99], [13.25, 4.66, 3.35], [8.73, 12.96, 3.8], [2.46, 3.46, 12.43], [7.6, 14.37, 7.66], [4.02, 0.07, 14.48], [6.67, 2.49, 7.25], [6.08, 4.71, 10.6], [4.43, 5.83, 6.9], [8.73, 8.69, 10.11], [2.44, 12.93, 1.3], [2.06, 10.29, 7.95], [10.41, 5.14, 0.61], [1.74, 4.47, 5.65], [12.24, 12.32, 4.68], [14.67, 0.98, 0.2], [4.31, 7.17, 12.95], [12.97, 9.87, 3.38], [3.35, 6.14, 2.04], [13.58, 7.32, 1.44], [8.09, 14.75, 13.86], [7.15, 7.53, 1.15], [9.25, 2.41, 12.82], [12.03, 13.18, 0.51], [13.52, 1.17, 10.96], [9.07, 1.16, 10.24], [2.61, 11.92, 11.51], [9.84, 0.07, 5.66], [3.83, 1.32, 6.35], [13.5, 3.19, 7.43], [8.73, 11.13, 14.58], [6.7, 6.45, 8.41], [8.78, 11.59, 7.8], [12.47, 13.22, 11.08], [6.6, 9.4, 13.53], [13.68, 8.36, 6.05], [11.47, 13.59, 8.53], [13.62, 14.17, 2.56], [10.71, 1.96, 1.81], [8.3, 9.84, 2.42], [3.52, 3.61, 9.8], [13.3, 2.1, 4.81], [14.37, 4.07, 11.74], [6.05, 13.68, 4.06], [4.1, 3.49, 4.32], [0.57, 11.17, 13.47], [8.71, 12.82, 11.9], [0.2, 8.57, 12.07], [6.04, 12.13, 11.23], [12.1, 1.87, 13.88], [13.98, 13.54, 6.88], [1.75, 12.68, 5.52]]}}, "density": {"method": "The volume that VASP's r²SCAN+rVV10 gave after the learned potential's quench.", "known_error": "It was about 4% under the measured density in 32 chalcogenide glasses and films.", "g_per_cm3": 6.41}, "thermal_conductivity": {"method": "Calculated by the harmonic theory of Allen and Feldman, in r²SCAN+rVV10 without spin, by our plane-wave PAW DFT code. That relaxed the cell's atoms again at its volume, to 0.003 eV/Å, and found its force constants by perturbation theory, at 420 eV and Γ. They were interpolated to 4×4×4 wavevectors. The long-ranged forces of the Born charges are left out in this cell, where the filled and empty levels at that k-point, which may be a defect's, lie within 0.5 eV, and the levels there are smeared by 0.05 eV. A mode's diffusivity sums its couplings to the others by the heat flux, and we gave that sum's delta function a Gaussian's standard deviation of 0.27 meV, which is four spacings of the lower half of the modes. The modes have Bose–Einstein statistics, and the structure is frozen at every temperature. Anharmonicity, the long free paths of sound waves, any electrons' heat and a film's interfaces are left out.", "known_error": "It usually reads low, and it failed its check on changes. For about 35 chalcogenide glasses and films at room temperature, it gave a median of about 0.75 of the measured value, and 0.6 to 1.15 for eight in ten. Most bulk selenides read about 0.7, as did Ge₂Sb₂Te₅, the best-measured film, while one laboratory's films and two Te-rich glasses mostly read high. It followed the changes among bulk Ge–Ga–Se glasses, but among like tellurides it did worse than assuming none. Other temperatures are unchecked, and many such glasses soften or crystallise below 600 K.", "at_300_k_w_per_m_k": 0.165, "along_x_y_and_z_at_300_k_w_per_m_k": [0.181, 0.152, 0.162], "by_temperature_w_per_m_k": {"100 K": 0.155, "150 K": 0.161, "200 K": 0.163, "250 K": 0.164, "300 K": 0.165, "400 K": 0.165, "500 K": 0.166, "600 K": 0.166}}, "run_times": ["r²SCAN+rVV10 relaxation, perturbation theory and Allen–Feldman sums in our DFT code (100 atoms): 4,743 s on 16 vCPUs (AMD EPYC)."]}